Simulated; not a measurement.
{"formula": "AsTe2", "space_group": "C2/m", "property": "orbital make-up of the electronic states", "method": {"name": "r²SCAN+rVV10, with Löwdin's projections of the states", "program": "our DFT code", "known_error": "In our tests on 61 crystals, our DFT code and VASP agreed within 0.05 eV on a centre and 1 point on a share nine times in ten, but another choice of orbitals often changes a share by 10 to 60% of itself, and typically moves a centre by 0.1 eV, or by 0.3 for an early metal's d and 0.7 for a metal's p."}, "notes": ["Our DFT code projects the states on free atoms' orbitals, made orthogonal by Löwdin's method, and our own script averages over energy, so counts and shares are approximate.", "A shell's centre is the mean energy of the middle 80% of its filled states, over all its element's atoms, and its marks are the means around their 10% and 90% points. Its count includes its share of the bonds, so a formally empty shell has one too.", "Energies are from the Fermi level, and states are counted down to −17 eV. A shell may have gaps between its marks, so its centre is a mean and needn't be a level. Weight in a distant band can pull a mark far out, and the centre too.", "Densities of states are of both spins, and are converged to about 5%, except beside narrow peaks and in dips. Those at the Fermi level are averaged over about 0.1 eV, so beside a steep edge they take in its tail.", "The rest of the states lies in shells that aren't named, such as most elements' outer s, or in no orbital, as between the atoms.", "These states are calculated without spin–orbit coupling, which would split Te 5p."], "structure": {"cell": {"a": 15.045, "b": 4.037, "c": 5.909, "beta": 100}, "sites": [["As", "4i", 0.1812, 0, 0.2433], ["Te", "4i", 0.1803, 0, 0.705], ["Te", "4i", 0.4623, 0, 0.7715]], "relaxed_in": "r²SCAN+rVV10", "starting_structure": "a calculated one from the Alexandria database"}, "values": {"filled_shells": {"As 4s": {"electrons_per_atom": 1.9, "centre_eV": -10.73, "lower_mark_eV": -13.7, "upper_mark_eV": -3.7}, "As 4p": {"electrons_per_atom": 3.1, "centre_eV": -3.99, "lower_mark_eV": -9.1, "upper_mark_eV": -1.5}, "Te 5s": {"electrons_per_atom": 1.9, "centre_eV": -11.18, "lower_mark_eV": -13.4, "upper_mark_eV": -6.7}, "Te 5p": {"electrons_per_atom": 4.0, "centre_eV": -2.85, "lower_mark_eV": -6.6, "upper_mark_eV": -0.6}}, "states_at_the_fermi_level_per_eV_per_atom": 0.37, "mean_states_per_eV_per_atom_in_ranges_from_the_fermi_level": {"−1.5 to 0 eV": 0.62, "−0.3 to 0 eV": 0.47, "0 to 0.3 eV": 0.28, "0 to 1.5 eV": 0.3}, "shares_at_the_fermi_level_percent": {"Te 5p": 73, "As 4p": 17, "As 4s": 5, "Te 5s": 3, "the rest": 3}, "states_at_the_fermi_level_per_eV_per_atom_of_its_element": {"As 4s": 0.058, "As 4p": 0.19, "Te 5s": 0.015, "Te 5p": 0.41}}, "ground_state": {"method": "r²SCAN+rVV10", "program": "our DFT code", "energy_above_hull_meV_per_atom": 58, "magnetic_order": "none"}, "notes_on_the_results": {"notes": ["Within 1.5 eV of the Fermi level the density of states, per eV and atom and averaged over about 0.1 eV, is highest (0.86) at the lower end of that range. Within 1.5 eV of the Fermi level it is lowest (0.10) at +0.50 eV.", "The remaining notes are on the crystal's structure and ground state.", "Another structure of this formula, one built by analogy with a form of AsS₂, in space group P2_1, whose strongest bonds, judged by their lengths, form chains, lies 10 meV per atom below the crystal."]}, "run_times": {"this_property": ["Our DFT code, r²SCAN+rVV10 single point with density of states (6 atoms, 486 k-points, 3,179-point k-mesh for the density of states): 36 s on 16 vCPUs (AMD EPYC)."]}}